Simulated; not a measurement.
{"formula": "AgTeF5", "space_group": "Pnma", "property": "refractive index and optical absorption", "method": {"name": "r²SCAN+rVV10 by independent particles, moved to HSE06's gap, without excitons, local fields, phonons or spin–orbit coupling", "program": "dft", "known_error": "In our tests on 54 crystals with direct gaps over 1.2 eV, it missed the refractive index measured below the gap by 3% on average, while Abbe numbers were about a quarter too high, and absorption near the edge was often only half the measured."}, "notes": ["Local fields would lower the index and the absorption most for light polarised perpendicular to its layers. In our tests on four layered semiconductors, that index less the one within the layers was 0.2 to 0.6 too high, so a large birefringence may be half the real one, and a small one many times too small or of the wrong sign. If p, d or f levels of Te form a band edge, spin–orbit coupling mixes them, which can brighten a weak or forbidden transition, though not one that parity forbids, and can shrink the spread between polarisations.", "The onsets rest on HSE06's gap, which is too narrow in such halides, and leave out excitons, which lower a real edge and so take back part of that error. In our tests on five, that gap lay from 1.5 eV under the measured edge of absorption to 0.3 above it.", "The remaining notes are on the crystal's structure and ground state.", "r²SCAN+rVV10 puts Cu's and Ag's filled d levels too high, so such a compound's gap is typically 1 to 2 eV too narrow, and can close.", "With spin–orbit coupling a gap in r²SCAN+rVV10 is usually too narrow, so it needn't be nearer the real one than the gap without."], "caution": "Some of these results are doubtful; see the notes after them.", "values": {"refractive_index_at_long_wavelengths": 1.67, "electronic_permittivity": 2.77, "refractive_index_at_589_nm": 1.68, "refractive_index_at_589_nm_by_polarisation": {"along a": 1.67, "along b": 1.72, "along c": 1.66}, "birefringence_at_long_wavelengths": 0.055, "birefringence_at_589_nm": 0.059, "abbe_number": 50, "onset_of_direct_absorption_at_1_per_μm_eV": 5.72, "onset_above_band_gap_eV": 0.37, "onset_of_direct_absorption_at_10_per_μm_eV": 6.68, "direct_absorption_at_589_nm_per_μm": 0, "efficiency_of_an_ideal_solar_cell_0.5_μm_thick_by_direct_absorption_percent": 0.0}, "structure": {"cell": {"a": 16.26, "b": 5.665, "c": 4.32}, "sites": [["Ag", "4c", 0.0608, 0.25, 0.2275], ["Te", "4c", 0.3445, 0.25, 0.3553], ["F", "4c", 0.4329, 0.25, 0.6485], ["F", "8d", 0.0794, 0.4974, 0.6989], ["F", "8d", 0.1933, 0.5111, 0.1561]], "relaxed_in": "r²SCAN+rVV10", "starting_structure": "a guess, made by putting other elements into another crystal's structure, and relaxing or resizing it with learned potentials"}, "ground_state": {"method": "r²SCAN+rVV10", "program": "dft", "energy_above_hull_meV_per_atom": 0, "magnetic_order": "none"}, "notes_on_the_results": {"notes": ["Every transition is moved up by 1.54 eV, which makes the least direct gap 5.34 eV, as in HSE06. That is also its band gap.", "The transition across r²SCAN+rVV10's least direct gap, at Γ, is forbidden or nearly so: its Kane energy 2|p|²/m is under 0.01 eV. The first transition at that point whose mean Kane energy is 1 eV or more lies 1.74 eV higher.", "Direct absorption that is under 1 per μm, but can still matter in a thick piece, begins at the least direct gap of 5.34 eV.", "Some polarisation reaches 1 per μm at 5.63 eV, and at 5.78 eV all of them do, a spread of 0.14 eV. By axis, it is first reached at 5.78 eV along a, 5.63 eV along b and 5.69 eV along c.", "Up to 12 eV, the mean ε₂, smoothed by 0.1 eV, has peaks of 3.4 at 8.1 eV, 2.5 at 9.1 eV and 2.5 at 11.6 eV.", "Spin–orbit coupling, which is left out, narrows the least direct gap by 0.17 eV, and may move the onsets by as much.", "The remaining notes are on the crystal's structure and ground state.", "The ground state's band edges weren't searched for again with spin–orbit coupling, so its gap with that may be too wide."]}, "run_times": {"this_property": ["HSE06 single point with band energies (28 atoms, 18 k-points, bands at 6 k-points): 30 s on 16 vCPUs (AMD EPYC).", "r²SCAN+rVV10 single point with independent-particle optics (28 atoms, 40 k-points, 20-point k-mesh for the optics, 225 bands, k·p interpolation between the k-points): 99 s on 4 vCPUs (AMD EPYC).", "r²SCAN+rVV10 single point with independent-particle optics (28 atoms, 40 k-points, 1 k-point for the optics, 49 empty bands): 54 s on 4 vCPUs (AMD EPYC).", "Together these used 18 vCPU-minutes."]}}